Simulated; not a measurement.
{"formula": "Cu3Zn4", "space_group": "P6_3/m", "property": "optical response and colour of a metal", "method": {"name": "r²SCAN", "program": "dft", "known_error": "In our tests on 21 metals, its reflectance near 633 nm missed the measured one by 4 percentage points in the median, but by 19 to 28 in copper, TiN and AuAl₂, and in an earlier test by 38 in VN."}, "notes": ["The spectrum is that of independent particles, without local fields or spin–orbit coupling. The free electrons' damping isn't calculated, but taken as 0.1 eV. The transitions between bands are smeared by 0.1 eV, and their lifetimes, which would smooth peaks and dips, are left out.", "A reflectance is a flat surface's at normal incidence, and the colour is that of its mirror reflection in daylight. They and ε are means over polarisations. The film is free-standing and has that mean ε, and the sunlight is AM1.5G. The sphere is far smaller than the wavelength, and a value for a range is a mean over photon energy. The dip is the lowest clear local minimum from 390 to 750 nm, and its place is only rough.", "r²SCAN puts the filled d bands of Cu too high, so any transitions from them begin too low, in a true metal by some tenths of an eV.", "The lowest plasmon is taken as the first energy at which ε₁ rises through zero with an ε₂ under 2, or under 5 if that zero is sharp. The strongest peak of energy loss can lie far higher. Over 8 eV ε₁ often grazes zero, so the plasmon can be many eV wide, and another zero could have counted. Its energy hasn't been tested against measurement."], "values": {"unscreened_plasma_energy_of_free_electrons_eV": 8.38, "least_unscreened_plasma_energy_over_polarisations_eV": 7.87, "polarisation_of_plasmon_and_onset": "along c", "lowest_plasmon_eV": 12.04, "interband_onset_eV": null, "reflectance_percent": {"450 nm": 46, "550 nm": 73, "633 nm": 86, "650 nm": 87}, "permittivity_at_633_nm": {"ε1": -16, "ε2": 5.2}, "dip_in_reflectance": {"wavelength_nm": 490, "reflectance_percent": 31}, "interband_ε2": {"0.5 eV": 97, "0.75 eV": 26, "1 eV": 16, "1.25 eV": 8.4, "1.5 eV": 6.4, "2 eV": 4.2, "3 eV": 16, "5 eV": 4.8}, "plasmonic_quality_−ε1/ε2_at_633_nm": 3.0, "colour_CIELAB": {"L*": 87, "a*": 8, "b*": 25, "C*": 27}, "sunlight_absorbed_by_an_opaque_piece_percent": 20, "daylight_through_a_10_nm_film_percent": 51, "width_of_hyperbolic_range_eV": 0.0, "absorption_of_a_small_sphere_in_water_um2_per_um3": {"400 to 700 nm": 21, "700 to 1350 nm": 1.1}, "mean_interband_ε2_from_800_to_2500_nm": 23}, "structure": {"cell": {"a": 6.949, "c": 4.237}, "sites": [["Cu", "6h", 0.4757, 0.0965, 0.25], ["Zn", "2c", "1/3", "2/3", 0.25], ["Zn", "6h", 0.0428, 0.798, 0.25]], "relaxed_in": "r²SCAN", "starting_structure": "a calculated one from the Open Quantum Materials Database"}, "ground_state": {"method": "r²SCAN", "program": "dft", "energy_above_hull_meV_per_atom": 27, "magnetic_order": "none"}, "notes_on_the_results": {"notes": ["The free electrons' plasma energy is 8.38 eV (7.9 across c and 9.3 along c). The plasmon is given for light polarised along c, where the crystal conducts best. That polarisation's ε₁ first rises through zero at 2.56 eV, but with an ε₂ of 10 that is too damped to count as a plasmon. The lowest zero that is sharp, or has little loss, is the plasmon at 12.04 eV. By axis, the lowest plasmons are: 2.51 eV across c and none under 8 eV (a zero at 2.56 eV is too damped) along c.", "Up to 8 eV, the mean ε₂ of the transitions between bands has a local peak of 17 at 3.1 eV. For light polarised along c, the ε₂ of the transitions between bands is already over 1 at 0.3 eV, the lowest energy that is looked at, so no onset is given. A clear window, in which it stays under 1 just above the plasmon, is looked for only where the plasmon lies under 5 eV.", "At 633 nm, depending on the polarisation, it reflects 88% across c and 81% along c, a contrast of 7 points.", "Between 0.5 and 5 eV, a small sphere of it in water absorbs with its most prominent peak at 2.41 eV, where its cross-section for each volume is 63 μm² per μm³ and ε is −3.6 + 3.3i for the polarisation that absorbs most. By 5 eV that cross-section has risen further, to 103. The sphere's plasmon needs ε₁ near −3.5 and a small ε₂.", "From 2.75 eV to 2.90 eV, ε₁ is negative for one polarisation and positive for another. But to count as hyperbolic it has to be larger in size than ε₂ in both, and no such range is 0.05 eV wide. Within that stretch it comes nearest at 2.83 eV, where ε is 1.9 + 16i across c and −1.8 + 16i along c."]}, "run_times": {"this_property": ["r²SCAN single point with independent-particle optics (14 atoms, 490 k-points, 165 bands, k·p interpolation between the k-points): 2.5 min on 4 vCPUs (AMD EPYC)."]}}